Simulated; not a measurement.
{"film": "amorphous InGaZnO₄", "defect": "an oxygen vacancy", "method": "Plane-wave PAW DFT in VASP 6.6.1, with the potentials In_d, Ga_d_GW, Zn, O and H, at 450 eV, in a periodic amorphous cell of about 72 metal atoms, made self-consistent at the one k-point (¼, ¼, ¼). Each run begins with a rough one in PBEsol, which in a charged cell gives a BRMIX warning, as it starts from neutral atoms. Every run is a single point at a structure that r²SCAN relaxed in our DFT code, in a cell that a learned potential had quenched. A defect's structure is a minimum from a search about one site. It needn't be the lowest there, nor its charge the stable one. The cell has one defect for about 100 O, and a uniform background cancels any charge. Its O are matched to the perfect film's by the least movement, which also names any vacant site, and a distance from the defect is from the nearest of that site and its H. r²SCAN and LAK are meta-GGAs, and HSE06 is a screened hybrid. A quadrupole coupling, as NMR sees it, is C_Q = eQV_zz/h, where V_zz is the largest principal value in size of the electric field gradient at the nucleus, with the atoms at rest and no spin. η is that tensor's asymmetry, from 0 to 1, and near 1 the sign of C_Q means little. Q is 2.85783 for ²H, −25.58 for ¹⁷O, 772 for ¹¹⁵In, 107 for ⁷¹Ga and 122 for ⁶⁷Zn, in mb (Pyykkö, Mol. Phys. 116, 1328, 2018), the last good to 8%. The cores are frozen, so their polarisation is left out. The atoms described are any H, any hydroxyl's O, the nearest metal to any H on metal and, where electrons are trapped, the nearby metal or pair of metals whose spheres gain most s electrons in r²SCAN. Beside an H, those must also match the metals that hold the electrons in our DFT code. If that leaves no O or no metal, the most changed one is added, which is that within 4 Å whose 1s level the defect moves most, up or down. In, Ga and Zn count as bonded to O within 2.65, 2.35 and 2.5 Å, and to H within 2.45, 2.2 and 2.25, and H to O within 1.3.", "film's_making": "The film is modelled by 8 cubic, periodic and stoichiometric cells of 168 atoms, with no surface and no hydrogen of their own. A learned potential cooled each from a melt, at 10 K/ps from 1,900 to 700 K, at no pressure. r²SCAN relaxed the cells to zero pressure, though a cube keeps a shear stress of about 1 GPa, and aged them: it put a vacancy (neutral, and +2) or a proton at each O, or a hydride beside each metal atom, relaxed, undid that and relaxed again, and kept any form that was over 0.04 eV lower with no O–O or metal–metal bond. A wider search can still find lower ones. A sputtered or ALD film isn't made so, and its structure may differ.", "known_errors": "Against PySCF's r²SCAN with all electrons in 11 small molecules, the gradients at In, Ga and Zn were on average 10 to 12% too small with the usual potentials, and 2 to 4% with semicore ones, which free the next s and p shells. With either they were about 4% too small at O, and 3% too large at H. In four cells of amorphous InGaZnO₄, semicore potentials raised In's by 10%, Ga's by 9% and Zn's by 4%. No value here is corrected for that. In five defects' cells with the usual potentials, a cutoff of 600 eV or four k-points moved an element's in r²SCAN by under 1% on average. No larger cell was tried, and no second code has repeated a film.", "lab_check": "Against seven measured couplings of Zn, Ga and O in crystalline oxides and hydroxides, r²SCAN's median miss was 20%, which misses our bar of 15%, LAK's 20% and HSE06's 18%. r²SCAN's were 20 to 26% too small at three Ga, 43% at the one Zn, and up to 17% too large at three O. With semicore potentials, which we tried afterwards, its median miss was 18%. We found none at In or H, or in a film.", "series": "Quadrupole couplings: oxygen vacancies in amorphous InGaZnO₄", "cell": {"name": "cell 8, site 121", "atoms_with_no_defect": "In24 Ga24 Zn24 O96", "side_Å": 12.92, "film's_density_g/cm³": 5.84}, "charge": "0", "metals_about_the_vacant_site_in_the_perfect_film": "GaZn2", "atoms_within_4_Å_of_the_defect_or_described_below,_by_their_numbers_in_this_cell,_xyz_in_Å": "the vacant site: 0.00 0.00 0.00; Ga 27: 1.23 0.07 0.80; Zn 70: -1.18 0.70 0.56; Zn 63: -1.01 -0.98 -1.69; O 139: 2.41 0.32 -0.65; O 75: -2.08 0.68 -1.25; O 84: -1.58 -2.37 -0.41; O 94: 1.50 1.68 1.87; O 121: 0.75 -1.56 -2.48; O 85: 2.15 -1.31 1.74; O 95: -2.98 -0.10 1.08; Ga 29: 2.13 -0.47 -2.32; O 73: -1.53 1.86 2.24; Ga 25: -2.95 -1.89 0.68; Zn 66: 0.12 1.40 3.31; O 97: -0.67 1.19 -3.57; Zn 57: 1.14 -1.55 3.37; Ga 44: 3.10 1.97 -1.38; O 76: 1.76 3.23 -1.48", "nuclei": [{"nucleus": "¹⁷O of atom 75", "is": "the most changed O within 4 Å", "neighbours_(and_how_many_O_each_metal_has)": "Zn at 2.02 Å (3 O), Zn at 2.03 Å (4 O), In at 2.16 Å (6 O), In at 2.17 Å (6 O)", "from_the_defect_Å": 2.52, "in_the_perfect_film": "Zn at 1.96 Å (4 O), In at 2.10 Å (6 O), In at 2.11 Å (6 O), Zn at 2.25 Å (5 O)", "moved_from_there_Å": 0.21, "in_the_perfect_film_in_r²SCAN": {"C_Q_MHz": 1.29, "η": 0.3}, "C_Q_MHz": {"r²SCAN": -2.79, "LAK": -2.57, "HSE06": -2.88}, "η": {"r²SCAN": 0.69, "LAK": 0.79, "HSE06": 0.66}}, {"nucleus": "⁷¹Ga of atom 27", "is": "a metal with a share of the trapped electrons", "neighbours": "O at 1.89, 1.90 and 1.95 Å; nearest metal Zn at 2.50 Å", "from_the_defect_Å": 1.47, "in_the_perfect_film": "O at 1.80, 1.85, 1.87 and 1.88 Å; nearest metal Zn at 3.07 Å", "moved_from_there_Å": 0.37, "s_electrons_gained_in_r²SCAN": 0.1, "in_the_perfect_film_in_r²SCAN": {"C_Q_MHz": -15.5, "η": 0.15}, "C_Q_MHz": {"r²SCAN": -18.7, "LAK": -20.1, "HSE06": -20.0}, "η": {"r²SCAN": 0.46, "LAK": 0.43, "HSE06": 0.44}}, {"nucleus": "⁶⁷Zn of atom 70", "is": "a metal with a share of the trapped electrons", "neighbours": "O at 2.02, 2.05 and 2.08 Å; nearest metal Ga at 2.50 Å", "from_the_defect_Å": 1.48, "in_the_perfect_film": "O at 1.92, 1.96, 1.97 and 2.10 Å; nearest metal Zn at 2.95 Å", "moved_from_there_Å": 0.54, "s_electrons_gained_in_r²SCAN": 0.08, "in_the_perfect_film_in_r²SCAN": {"C_Q_MHz": 28.0, "η": 0.52}, "C_Q_MHz": {"r²SCAN": 26.2, "LAK": 27.0, "HSE06": 27.1}, "η": {"r²SCAN": 0.39, "LAK": 0.43, "HSE06": 0.44}}], "other_atoms_within_4_Å": {"columns": "the atom (and its neighbours), its distance from the defect in Å, C_Q in MHz in the perfect film in r²SCAN, the same here in r²SCAN, LAK and HSE06, and η here in r²SCAN", "rows": ["Zn 63 (4 O, was 5 O) 2.20 -16.8 13.0 13.4 13.2 0.52", "O 139 (Ga3) 2.52 3.20 3.91 3.64 4.10 0.28", "O 84 (InGaZn) 2.87 5.44 5.18 4.74 5.44 0.15", "O 94 (In2GaZn, was InGaZn) 2.93 3.36 2.25 2.09 2.34 0.86", "O 121 (GaZn2, was InGaZn2) 3.02 -3.30 3.49 3.24 3.62 0.93", "O 85 (InGaZn2) 3.06 -2.85 -2.71 -2.50 -2.80 0.56", "O 95 (InGaZn2) 3.18 3.13 2.68 2.60 2.79 0.43", "Ga 29 (4 O) 3.18 -27.6 -26.3 -26.4 -27.6 0.34", "O 73 (GaZn3) 3.30 -2.62 -3.18 -3.01 -3.34 0.59", "Ga 25 (4 O) 3.57 22.6 21.1 21.0 21.9 0.20", "Zn 66 (4 O) 3.60 16.7 14.4 14.7 14.7 0.44", "O 97 (In2Ga) 3.82 -5.01 -4.75 -4.48 -4.96 0.71", "Zn 57 (4 O) 3.88 32.9 32.0 32.5 32.2 0.28", "Ga 44 (5 O) 3.92 29.0 21.0 21.1 21.6 0.62", "O 76 (In3Ga, was In2Ga) 3.96 4.86 2.99 2.80 3.14 0.28"]}, "run_times": ["r²SCAN ground state, with core levels and field gradients, in VASP, 2 runs (167 to 168 atoms): 492 to 680 s each on 16 vCPUs (AMD EPYC).", "LAK ground state, with core levels and field gradients, in VASP (167 atoms): 498 s on 16 vCPUs (Intel Xeon).", "HSE06 ground state, with core levels and field gradients, in VASP (167 atoms): 3,033 s on 16 vCPUs (AMD EPYC)."]}